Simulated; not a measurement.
{"formula": "PdCrSbO6", "space_group": "P4_2nm", "property": "orbital make-up of the electronic states", "method": {"name": "r²SCAN+U (U = 1 eV on Cr), with Löwdin's projections of the states", "program": "our DFT code", "known_error": "In our tests on eleven compounds of Cr to Ni, VASP's U, which acts on other orbitals than our DFT code's, gave the d states 1 to 9 points more of the valence edge, in one made the lowest empty state another band's, and moved the d states' centre up by up to 0.4 eV and the anion's p down by up to 0.6 in the five where those were compared, while another choice of orbitals often changes a share by 10 to 60% of itself."}, "notes": ["Our DFT code projects the states on free atoms' orbitals, made orthogonal by Löwdin's method, and our own script averages over energy, so counts and shares are approximate.", "A shell's centre is the mean energy of the middle 80% of its filled states, over all its element's atoms, and its marks are the means around their 10% and 90% points. Its count includes its share of the bonds, so a formally empty shell has one too.", "What a shell has below the lowest energy that is counted, as in the 2s bands of N, O and F, is left out, so its count can be short.", "Energies are from the valence-band top, and states are counted down to −12 eV, or −17 for Sb 5s. A shell may have gaps between its marks, so its centre is a mean and needn't be a level. Weight in a distant band can pull a mark far out, and the centre too.", "The U lowers the filled states of the shell that it acts on and raises the empty ones, so these figures depend on its size.", "The shares of the highest filled and the lowest empty state are means over any states that are degenerate with them. Those within 0.3 eV can differ, since a flatter band nearby can outweigh that state.", "The rest of the states lies in shells that aren't named, such as most elements' outer s, or in no orbital, as between the atoms. Most metals' empty p shells aren't projected on, so their neighbours' counts and shares take in part of that weight.", "These states are calculated without spin–orbit coupling, which would split Sb 5p.", "The remaining notes are on the crystal's structure and ground state.", "In our tests on oxides, the gap in r²SCAN with a U missed measured ones by 0.5 eV on average, and was about as often too wide as too narrow.", "r²SCAN+U can choose the wrong magnetic order, or give one to a crystal that really has none."], "structure": {"cell": {"a": 4.572, "c": 9.241}, "sites": [["Pd", "2a", 0, 0, 0], ["Cr", "2a", 0, 0, 0.333], ["Sb", "2a", 0, 0, 0.6658], ["O", "4c", 0.1925, 0.1925, 0.1689], ["O", "4c", 0.1924, 0.1924, 0.4993], ["O", "4c", 0.1946, 0.1946, 0.8315]], "relaxed_in": "r²SCAN+U (U = 1 eV on Cr)", "starting_structure": "a calculated one from the Alexandria database"}, "values": {"filled_shells": {"Pd 4d": {"electrons_per_atom": 7.8, "centre_eV": -4.31, "lower_mark_eV": -6.9, "upper_mark_eV": -1.4}, "Cr 3d": {"electrons_per_atom": 4.0, "centre_eV": -2.38, "lower_mark_eV": -5.7, "upper_mark_eV": -0.2}, "Sb 5s": {"electrons_per_atom": 0.7, "centre_eV": -8.96, "lower_mark_eV": -9.5, "upper_mark_eV": -4.6}, "Sb 5p": {"electrons_per_atom": 1.0, "centre_eV": -5.73, "lower_mark_eV": -7.3, "upper_mark_eV": -2.7}, "O 2p": {"electrons_per_atom": 5.0, "centre_eV": -3.69, "lower_mark_eV": -6.9, "upper_mark_eV": -1.2}}, "shares_within_0.3_eV_of_the_valence_band_top_percent": {"O 2p": 48, "Cr 3d": 43, "Pd 4d": 6, "Sb 5p": 1, "the rest": 3}, "shares_within_0.3_eV_of_the_conduction_band_bottom_percent": {"Pd 4d": 42, "O 2p": 33, "Cr 3d": 9, "Sb 5s": 3, "Sb 5p": 1, "the rest": 13}, "shares_of_the_highest_filled_state_percent": {"O 2p": 49, "Cr 3d": 43, "Pd 4d": 5, "the rest": 3}, "shares_of_the_lowest_empty_state_percent": {"Pd 4d": 45, "O 2p": 31, "Cr 3d": 7, "Sb 5s": 3, "Sb 5p": 1, "the rest": 13}}, "ground_state": {"method": "r²SCAN+U", "program": "our DFT code", "energy_above_hull_meV_per_atom": 7, "magnetic_order": "antiferromagnetic"}, "run_times": {"this_property": ["Our DFT code, r²SCAN+U single point with density of states (36 atoms, 5×5×5 k-mesh, 9×9×9 k-mesh for the density of states, spin-polarised): 2.0 min on 16 vCPUs (AMD EPYC)."]}}